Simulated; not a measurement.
{"series": "Rh(EtCp)(CO)2* → Rh(EtCp)(CO)* + CO* (EtCp is ethylcyclopentadienyl, C7H9) on Rh(111)", "what_changes": "the layer that covers the face", "about": "These values are gathered from the members' own records, and the series may have further members that aren't given here. A pair of members is compared in the methods that have both. The methods disagree on it if two put it in opposite orders, each by more than any stated margin, and it's otherwise too close to tell if one is within that margin. Signs are counted likewise. A percentage is null where the mean size is within the margin. Agreement between methods doesn't show that they're right.", "quantities": [{"quantity": "the top above the free molecule, in eV", "methods_and_checks": ["Plane-wave PAW DFT. rev-vdW-DF2 made the structures and vibrations, from starts that learned potentials proposed, and r²SCAN+rVV10, optB88-vdW and RPBE are single points on those structures. optB88-vdW is close kin to rev-vdW-DF2, so their agreement shows little. RPBE has no dispersion, so it binds large fragments too weakly, to the slab and to each other. A star marks what is adsorbed. Energies are electronic, with no zero-point energy unless they say so. PET-MAD ran with D3 dispersion. A covered cell keeps its whole layer, and no barrier to getting through that is counted. Against 15 barriers of small molecules on Ru, Rh, Ir and NiAl, derived from measurements (three are those of functionals that match molecular beams, one of them RPBE), the mean absolute error was 0.41 eV (46% of the mean size) in rev-vdW-DF2, 0.50 (55%) in r²SCAN+rVV10, 0.35 (39%) in optB88-vdW and 0.16 (18%) in RPBE. On average rev-vdW-DF2 put the 7 from the gas 0.56 eV (77%) too low, the 5 splittings on the surface 0.29 eV (31%) too low and the 3 recombinations 0.28 eV (22%) too high. In rev-vdW-DF2, 29 differences between them of over 0.2 eV (0.87 on average) were 58% off, and 86% had the right sign. So rev-vdW-DF2 missed our pass mark (0.2 eV and 25%, with differences under 50% off and 85% right in sign). RPBE met it. Trends between faces are barely tested. No measured case had a halogen, a precursor or a large ligand, or was on Mo or a silicide. That check is of clean faces. Among spectators only two values were checked, water's binding among O on Ru and CO's barrier to burning among O on Rh (with 0.44 of a layer, against the measured 0.5), and the mean absolute error was 0.18 eV (20% of the mean size) in rev-vdW-DF2, 0.33 (37%) in r²SCAN+rVV10, 0.18 (21%) in optB88-vdW and 0.27 (30%) in RPBE. These are too few for a pass."], "members": [{"member": "none", "rev-vdW-DF2": -3.33, "r²SCAN+rVV10": -3.87, "optB88-vdW": -3.37, "RPBE": -1.25}, {"member": "(EtCp)*, 2 in the cell, or 1.3 a nm² (EtCp is ethylcyclopentadienyl, C7H9)", "rev-vdW-DF2": -3.37, "r²SCAN+rVV10": -3.91, "optB88-vdW": -3.5, "RPBE": -0.8}, {"member": "NH*, 9 in the cell, or 5.7 a nm²", "note": "Its own record lists doubts.", "rev-vdW-DF2": -2.27, "r²SCAN+rVV10": -2.85, "optB88-vdW": -2.36, "RPBE": 0.04}, {"member": "CO*, 12 in the cell, or 7.6 a nm²", "note": "Its own record lists doubts.", "rev-vdW-DF2": -2.91, "r²SCAN+rVV10": -3.52, "optB88-vdW": -3.0, "RPBE": -0.07}, {"member": "H*, 16 in the cell, or 10.2 a nm²", "note": "Its own record lists doubts.", "rev-vdW-DF2": -3.09, "r²SCAN+rVV10": -3.62, "optB88-vdW": -3.14, "RPBE": -1.01}, {"member": "O*, 16 in the cell, or 10.2 a nm²", "note": "Its own record lists doubts.", "rev-vdW-DF2": -2.18, "r²SCAN+rVV10": -2.95, "optB88-vdW": -2.25, "RPBE": 0.39}], "agreement": {"margin": 0.05, "all methods but RPBE": {"on_each_member's_sign": {"agree": 6, "disagree": 0}, "on_each_pair's_order": {"agree": 13, "disagree": 1, "too_close_to_tell": 1}}, "all methods": {"on_each_member's_sign": {"agree": 4, "disagree": 1, "too_close_to_tell": 1}, "on_each_pair's_order": {"agree": 12, "disagree": 3}}, "r²SCAN+rVV10 against rev-vdW-DF2": {"on_each_member's_sign": {"agree": 6, "disagree": 0}, "on_each_pair's_order": {"agree": 13, "disagree": 1, "too_close_to_tell": 1}, "mean_difference": -0.595, "mean_absolute_difference_as_percent_of_the_mean_size": 20.8, "mean_absolute_difference_in_changes_between_members_as_percent_of_their_mean_size": 15.6}, "optB88-vdW against rev-vdW-DF2": {"on_each_member's_sign": {"agree": 6, "disagree": 0}, "on_each_pair's_order": {"agree": 14, "disagree": 0, "too_close_to_tell": 1}, "mean_difference": -0.0783, "mean_absolute_difference_as_percent_of_the_mean_size": 2.7, "mean_absolute_difference_in_changes_between_members_as_percent_of_their_mean_size": 6.3}, "RPBE against rev-vdW-DF2": {"on_each_member's_sign": {"agree": 4, "disagree": 1, "too_close_to_tell": 1}, "on_each_pair's_order": {"agree": 13, "disagree": 1, "too_close_to_tell": 1}, "mean_difference": 2.41, "mean_absolute_difference_as_percent_of_the_mean_size": 84.3, "mean_absolute_difference_in_changes_between_members_as_percent_of_their_mean_size": 59.4}}}]}